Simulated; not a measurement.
{"title": "Selective deposition: a molecule's loss from a full layer of pyrrole on amorphous Al₂O₃ with 7.2 OH per nm², by H₂ [hydrogen]", "notation": "A star marks what is bound to the surface. Where an atom or a bond is called the face's, it may be the layer's.", "scope": "Only a few sorts of loss were searched, and “the by-product” is whatever leaves the layer. No other isomer of what leaves was searched.", "series": [{"series": "Selective deposition: a molecule's loss from a layer of pyrrole on each surface, by H₂ [hydrogen]", "what_changes": "the surface"}, {"series": "Selective deposition: a molecule's loss from a layer of each inhibitor on amorphous Al₂O₃ with 7.2 OH per nm², by H₂ [hydrogen]", "what_changes": "the inhibitor"}, {"series": "Selective deposition: a molecule's loss from a layer of pyrrole on amorphous Al₂O₃ with 7.2 OH per nm², by each co-reactant", "what_changes": "the co-reactant"}], "method": {"slab": "The slab was cut from a glass that the learned potential PET-MAD-S 1.6 quenched from the melt, and that r²SCAN+rVV10 relaxed to zero stress. Its lower part is held, and carries three split water molecules. That potential placed the water, and annealed the slab, and r²SCAN+rVV10 then chose among several forms. It carries a layer of C₄H₄N from pyrrole, held by N–Al bonds, in place of some of the face's OH (pyrrole + OH* → C₄H₄N* + H₂O), with 3 in the cell, or 2.7 per nm². Learned potentials proposed that packing, and it's full by our own criterion. For each sort of loss up to three molecules were tried, from the half that the potential finds better held (or the nearest pairs, for a disulfide), and the easiest is given. A weaker one may go sooner, and the last ones later. For this record DFT relaxed all but the 52 held atoms of the slab's 132 (Al₃₆C₁₂H₂₃N₃O₅₈), in a periodic cell of 10.36 by 10.70 Å at 90° (1.11 nm²) that is 30 Å high.", "dft": "Plane-wave PAW DFT, with a cutoff of 540 eV (around which the plane waves fade out), the Γ point alone, Gaussian smearing of 0.01 eV and a dipole correction. Each gas is one molecule in a box, at the same cutoff. Structures were converged on r²SCAN+rVV10's own forces, to 0.03 eV/Å unless a doubt says otherwise, by our optimiser, in which a learned potential only chooses the next point. Each energy is then a single point with a search for lower electronic states, magnetic ones included. The values in HSE06-D3(BJ), optB88-vdW, rev-vdW-DF2 and ωB97M-V are such single points on r²SCAN+rVV10's structures, and not those methods' own minima or saddles.", "search_for_poses": "The bound state is the lowest unreacted one that the searches for reactions met, so only places near the reacting sites were tried.", "search_for_reactions": "The sorts of reaction were chosen by rule, from the molecule's groups and the face's sites. Each was searched with the potential PET-MAD (PET-MAD-S 1.6, learned from r²SCAN without spin), with D3(BJ) added, from many docked starts at a few sites of each kind, by climbing from half-made bonds and by driving them. DFT followed the likeliest paths of the likeliest sorts, going by their tops and by how firmly their products are held. A product is its own path's, and a lower one may lie at another site. A saddle has a negative curvature in DFT, and was followed down on both sides. No barrier was searched for between the gas, the bound state and a path's own start. A lower path, or another reaction altogether, may exist.", "warnings": "The optimiser's points go through the program's interface for dynamics, which can warn of a trajectory's energy whenever the search jumps to an unrelated structure. A real change of electronic state at a given structure shows against its single point, and is then listed as a doubt.", "states": "All of these are r²SCAN+rVV10's, unless a key names another method. An atom's number is its place in the cell, and a bonded neighbour is any atom within about 1.3 times the sum of the covalent radii, which at a saddle can be a mere contact. Energies count from the surface before the step, with any arriving gas far away. An imaginary wavenumber is from DFT's curvature along a direction that the optimiser's model gave, so its size is a lower limit. A slab's gap and edges are those of the whole thin slab at its k-points, surface states and underside included, so they aren't the material's own. Where a molecule has no bound empty level, its LUMO is a state of its box. The dipole is the whole cell's, and is positive where its positive end is on top. Lists of vibrations hold the other atoms still, and so can give a smaller imaginary one. Positions are those of the molecule and the atoms that hold it, with the vacuum along +z."}, "known_errors": ["This method's transition states missed our check against measurements: r²SCAN+rVV10 put 18 of 19, mostly of small molecules on silicon and metals, lower against the gas than experiments do, and was off by 0.38 eV on average (76% of their mean size, or 3.7 decades in a rate at 250 °C), and rev-vdW-DF2 by 0.30 eV (59%). A second check judged r²SCAN+rVV10's mean errors by pass marks that we fixed beforehand. Its measurements are mostly of small molecules, and its desorptions mostly of weakly bound ones, near 200 K. The 55 free-energy barriers to desorption from metals were 22% off, mostly too high, which passes, but is no better than guessing one value for all (rev-vdW-DF2 was 30% off, mostly too low, and misses). Without Au and Ag r²SCAN+rVV10's error is 32%, which would miss. The 31 on bare oxides and graphite were 18% off, which passes (rev-vdW-DF2 was 29% off, and misses). The 20 prefactors of desorption were 1.5 decades off, mostly too high, which only just passes, but is no better than guessing one value for all. The 16 free-energy barriers to a first reaction on metals were 26% off, mostly too low, which misses (rev-vdW-DF2 was 26% off, mostly too low, and misses). The 14 free-energy barriers to a layer's decomposition on metals were 51% off, mostly too high, which misses, and is no better than guessing one value for all (rev-vdW-DF2 was 50% off, and misses). The worst was four times too high, in a perfect layer that left its fragments no free site, and 3 more layers gave no value. The 10 chances that a precursor reacts at a collision were 4.2 decades off, too high in 8, which misses, and is no better than guessing one value for all (rev-vdW-DF2 was 4.0 decades off, too high in 8, and misses). About half of those references are our estimates from the dose that saturates a face, whereas the calculation is for its best site. The 12 chances that H₂ or CH₄ reacts at a collision with a metal were 1.6 decades off, too high in 12, which passes (rev-vdW-DF2 was 1.0 decades off, too high in 10, and passes). The 43 full layers' densities were 27% off, which misses. On metals the outcome was right for 42 of 43 molecules that react on heating, and 18 of 27 that leave whole, which misses. Another 5 of its slowest cases hadn't ended. No rate was checked for a precursor of Mo, Ru or Hf, on a native oxide, or for any precursor on a layer.", "Outside the rates, energies are electronic ones, extrapolated to no smearing, with no zero-point, thermal or entropy terms and no spin–orbit coupling. They hold for this slab and coverage, and the slab's size wasn't varied for this case.", "The layer is one small, perfect patch, and its neighbours' rearranging adds noise to every energy. A molecule beside a gap, a step or an earlier loss may go much sooner. One that has made further bonds to the face or to its neighbours, which this layer leaves out, may go much later.", "These are calculated steps on ideal slabs, and no forecast of whether or where a film grows, even where the methods agree. A rule that we built on such steps called 22 of 50 published cases of selective deposition rightly (44%), where always saying “no selectivity” gets 25.", "The Al₂O₃ slab isn't in its lowest form. The values here count from the slab as it was prepared, unless they say otherwise."], "doubts": ["This is one patch of 1.1 nm² of one glass, whose sites differ from each other and from other patches'."], "binding": {"value": {"quantity": "adsorption energy, which is negative where it binds. With its sign turned it's the barrier to desorption, if none lies in the way of adsorption", "eV": {"r²SCAN+rVV10": -0.12, "HSE06-D3(BJ)": -0.13, "optB88-vdW": -0.13, "rev-vdW-DF2": -0.1, "ωB97M-V": -0.15}, "agreement": "The slab's 5 methods with dispersion agree on the sign, and span 0.05 eV, or 42% of r²SCAN+rVV10's value."}, "held_by": "no bond or hydrogen bond, going by distances", "shortest_distances_Å": {"its H to the face's Al": 2.55}, "states": {"the surface alone": {"bonded_neighbours_Å": {"Al89": "O90 1.78, O71 1.84, O81 1.86, O56 1.88, O78 1.93"}, "bader_charges_e": {"Al89": 2.59}, "gap_eV": {"r²SCAN+rVV10": 2.75, "HSE06-D3(BJ)": 3.39}, "band_edges_from_the_vacuum_eV": {"r²SCAN+rVV10": {"highest_filled": -5.52, "lowest_empty": -2.77}, "HSE06-D3(BJ)": {"highest_filled": -5.95, "lowest_empty": -2.56}}, "dipole_e_Å": -0.65}, "the free molecule": {"bonded_neighbours_Å": {"H133": "H134 0.74", "H134": "H133 0.74"}, "bader_charges_e": {"H133": 0.0, "H134": 0.0}, "homo_lumo_gap_eV": {"r²SCAN+rVV10": 10.91, "HSE06-D3(BJ)": 11.49}}, "the bound molecule": {"bonded_neighbours_Å": {"Al89": "O90 1.78, O71 1.84, O81 1.87, O56 1.90, O78 1.93", "H133": "H134 0.75", "H134": "H133 0.75"}, "bader_charges_e": {"Al89": 2.6, "H133": 0.01, "H134": -0.02, "sum over the atoms from the gas": -0.01}, "gap_eV": {"r²SCAN+rVV10": 2.78, "HSE06-D3(BJ)": 3.41}, "dipole_e_Å": -0.63}}, "vibrations": {"method": "r²SCAN+rVV10, harmonic, with imaginary wavenumbers written as negative", "moving_atoms": "H2", "zero_point_energy_less_the_reactants_eV": 0.08, "wavenumbers_per_cm": [4316, 558, 270, 217, 211, 145]}, "positions_Å": "O56 8.65 5.98 13.51; O71 8.92 6.73 15.92; O78 6.52 7.17 14.80; O81 6.05 4.74 14.91; Al89 7.67 5.65 15.10; O90 8.67 4.20 15.32; H133 7.06 5.74 17.65; H134 6.57 5.26 17.36"}, "reactions": [{"sort": "the group's replacement by the co-reactant", "equation": "C₄H₄N* + H₂ → pyrrole + H*", "reacting_bonds": {"where_the_path's_search_began": "at an Al atom bonded to one N and four O, for the first molecule that was tried", "bonds_to_form": ["H134–N118", "H133–Al73"], "bonds_to_break": ["H133–H134"], "bonds_free_to_break_or_stay": ["N118–Al73"]}, "outcome": "One saddle was found on the path.", "doubts": ["Some of these results are doubtful; see the notes after them."], "values": [{"quantity": "barrier, from the bound molecule to the highest saddle", "eV": {"r²SCAN+rVV10": 1.71, "HSE06-D3(BJ)": 1.68, "optB88-vdW": 1.85, "rev-vdW-DF2": 1.77, "ωB97M-V": 1.83}, "agreement": "The slab's 5 methods with dispersion span 0.17 eV, or 10% of r²SCAN+rVV10's value."}, {"quantity": "energy of the highest saddle, from the reactants apart", "eV": {"r²SCAN+rVV10": 1.59, "HSE06-D3(BJ)": 1.56, "optB88-vdW": 1.72, "rev-vdW-DF2": 1.67, "ωB97M-V": 1.69}, "agreement": "The slab's 5 methods with dispersion agree on the sign, and span 0.16 eV, or 10% of r²SCAN+rVV10's value."}, {"quantity": "reaction energy with all the products on the surface, from the reactants apart", "eV": {"r²SCAN+rVV10": 0.85, "HSE06-D3(BJ)": 0.78, "optB88-vdW": 0.87, "rev-vdW-DF2": 0.86, "ωB97M-V": 0.76}, "agreement": "The slab's 5 methods with dispersion agree on the sign, and span 0.11 eV, or 13% of r²SCAN+rVV10's value."}, {"quantity": "reaction energy with the by-product in the gas, from the reactants apart", "eV": {"r²SCAN+rVV10": 1.58, "HSE06-D3(BJ)": 1.54, "optB88-vdW": 1.68, "rev-vdW-DF2": 1.5, "ωB97M-V": 1.54}, "agreement": "The slab's 5 methods with dispersion agree on the sign, and span 0.18 eV, or 11% of r²SCAN+rVV10's value."}, {"quantity": "desorption energy of the by-product, which includes the surface's relaxation afterwards, with no barrier searched for", "eV": {"r²SCAN+rVV10": 0.73, "HSE06-D3(BJ)": 0.76, "optB88-vdW": 0.81, "rev-vdW-DF2": 0.64, "ωB97M-V": 0.78}, "agreement": "The slab's 5 methods with dispersion agree on the sign, and span 0.17 eV, or 23% of r²SCAN+rVV10's value."}], "states": [{"state": "the path's start", "is": "a minimum", "energy_eV": 0.81, "lengths_Å": {"H134–N118": 2.96, "H133–Al73": 2.2, "H133–H134": 0.75, "N118–Al73": 1.91}}, {"state": "the saddle", "is": "a saddle", "energy_eV": 1.59, "lengths_Å": {"H134–N118": 1.28, "H133–Al73": 1.81, "H133–H134": 1.06, "N118–Al73": 2.14}, "angles_deg": {"H133–H134–N118": 156, "Al73–N118–H134": 59, "H134–H133–Al73": 75, "N118–Al73–H133": 70}, "imaginary_wavenumber_per_cm": 968, "bonded_neighbours_Å": {"Al73": "H133 1.81, H134 1.85, O57 1.84, O85 1.87, O82 1.90, O76 1.90, N118 2.14", "N118": "H134 1.28, C119 1.39, C117 1.39, Al73 2.14", "H133": "Al73 1.81", "H134": "N118 1.28, Al73 1.85"}, "bader_charges_e": {"Al73": 2.58, "N118": -1.39, "H133": -0.56, "H134": 0.35}, "gap_eV": {"r²SCAN+rVV10": 3.23, "HSE06-D3(BJ)": 3.86}, "dipole_e_Å": -0.4, "other_bonds_since_the_reactants": "Al55–O85 formed, and Al83–O85 parted"}, {"state": "the path's end", "is": "a minimum", "energy_eV": 0.85, "lengths_Å": {"H134–N118": 1.01, "H133–Al73": 1.71, "H133–H134": 3.67, "N118–Al73": 3.49}, "bonded_neighbours_Å": {"Al73": "H133 1.71, O57 1.78, O76 1.87, O85 1.88, O82 1.94", "N118": "H134 1.01, C119 1.37, C117 1.37", "H133": "Al73 1.71, Al65 1.88", "H134": "N118 1.01"}, "bader_charges_e": {"Al73": 2.56, "N118": -1.31, "H133": -0.79, "H134": 0.44}, "gap_eV": {"r²SCAN+rVV10": 3.34, "HSE06-D3(BJ)": 3.98}, "dipole_e_Å": -0.35, "other_bonds_since_the_reactants": "Al65–H133 formed"}, {"state": "the surface after the step", "is": "a minimum", "lengths_Å": {"H133–Al73": 1.71}, "bonded_neighbours_Å": {"Al73": "H133 1.71, O57 1.78, O85 1.86, O76 1.86, O82 1.98", "H133": "Al73 1.71, Al65 1.87"}, "bader_charges_e": {"Al73": 2.56, "H133": -0.79}, "gap_eV": {"r²SCAN+rVV10": 3.29, "HSE06-D3(BJ)": 3.91}, "band_edges_from_the_vacuum_eV": {"r²SCAN+rVV10": {"highest_filled": -5.59, "lowest_empty": -2.31}, "HSE06-D3(BJ)": {"highest_filled": -6.02, "lowest_empty": -2.11}}, "dipole_e_Å": -0.39, "other_bonds_since_the_reactants": "Al65–H133 formed"}, {"state": "the leaving gas", "is": "a molecule of C₄H₅N", "lengths_Å": {"H134–N118": 1.0}, "bonded_neighbours_Å": {"N118": "H134 1.00, C117 1.37, C119 1.37", "H134": "N118 1.00"}, "bader_charges_e": {"N118": -1.3, "H134": 0.42}, "homo_lumo_gap_eV": {"r²SCAN+rVV10": 5.07, "HSE06-D3(BJ)": 5.25}}], "vibrations_at_its_top": {"method": "r²SCAN+rVV10, harmonic, with imaginary wavenumbers written as negative", "moving_atoms": "C4H6AlN", "zero_point_energy_less_the_reactants_eV": 0.15, "wavenumbers_per_cm": [3257, 3247, 3229, 3217, 1759, 1598, 1561, 1461, 1451, 1421, 1302, 1211, 1168, 1107, 1084, 1079, 1008, 955, 917, 900, 882, 866, 763, 720, 657, 623, 489, 469, 399, 227, 210, 123, 96, 64, 21, -946]}, "positions_Å": {"the saddle": "O57 2.78 8.51 12.97; Al73 2.95 8.37 14.79; O76 3.47 6.54 14.90; O82 1.14 8.07 15.27; O85 3.16 10.23 14.75; C115 3.54 7.92 18.97; C116 3.50 9.34 18.90; C117 3.60 9.68 17.58; N118 3.68 8.53 16.80; C119 3.67 7.46 17.69; H120 3.49 7.31 19.86; H121 3.41 10.03 19.73; H122 3.66 10.66 17.12; H123 3.71 6.45 17.31; H133 4.76 8.51 14.78; H134 4.49 8.54 15.81", "the surface after the step": "O57 2.76 8.56 12.86; Al65 5.21 6.38 14.35; Al73 3.18 8.30 14.57; O76 3.52 6.53 15.01; O82 1.32 8.09 15.21; O85 3.67 10.03 15.04; H133 4.84 8.20 14.16"}, "notes_on_the_results": {"doubts": ["The path's start lies 0.93 eV above the adsorbed complex. No path up to it was converged, so a higher saddle may lie there."]}}], "rates": {"about": "Rates are by transition-state theory, from each named method's energies on r²SCAN+rVV10's structures, with a value for each temperature. The spread is the range of the methods' logarithms. rev-vdW-DF2 and optB88-vdW are close kin, so their agreement shows little. Gases are ideal, with their translation, rigid rotation, symmetry number and spin. Calculated vibrations are r²SCAN+rVV10's harmonic ones, of the whole molecule and of the surface's light atoms that it engages. A small imaginary one counts as real, and any under 50 cm⁻¹ is raised to that. Every site is taken to cover 0.2 nm², to match the calculated one, to ignore its neighbours and to trap each molecule that strikes it while it's empty. Desorption follows from that by detailed balance. “At once” marks a constant over kT/h, about 10¹³ s⁻¹, where this theory fails and no spread is given. A reaction's rate is how fast an unreacted site is converted for good, if that were its only reaction. A layer's group that leaves as a molecule counts as lost only once it's in the gas. The rate includes the wait for a molecule, so it can't exceed the collisions, and methods that all reach that limit may still differ on the barrier. Tunnelling, other conformers and a weakly bound molecule's free gliding are left out, so the spread isn't the whole error. These are single steps on an ideal face, and not rates of growth.", "celsius": [150, 250, 350, 450], "gas_pressure_Pa": 10, "log10_collisions_with_a_site_per_second": [5.3, 5.2, 5.2, 5.1], "the_whole_molecule": {"vibrations": "calculated", "entropy_of_adsorption_J_per_mol_K_at_250_C_and_1_bar": -89, "desorption": {"log10_rate_constant_per_second": {"r²SCAN+rVV10": ["at once", "at once", "at once", "at once"], "rev-vdW-DF2": ["at once", "at once", "at once", "at once"], "optB88-vdW": ["at once", "at once", "at once", "at once"], "HSE06-D3(BJ)": ["at once", "at once", "at once", "at once"], "ωB97M-V": ["at once", "at once", "at once", "at once"]}}, "log10_share_of_sites_taken_if_it_did_not_react": {"r²SCAN+rVV10": [-8.0, -8.2, -8.2, -8.3], "rev-vdW-DF2": [-8.3, -8.4, -8.4, -8.4], "optB88-vdW": [-7.9, -8.1, -8.1, -8.2], "HSE06-D3(BJ)": [-8.0, -8.1, -8.2, -8.2], "ωB97M-V": [-7.8, -7.9, -8.0, -8.1], "spread": [0.5, 0.5, 0.4, 0.3]}}, "reactions": [{"equation": "C₄H₄N* + H₂ → pyrrole + H*", "vibrations": "calculated", "over_its_transition_state_from_the_bound_molecule": {"log10_prefactor_per_second_at_250_C": 10.9, "arrhenius_activation_energy_eV_at_250_C": {"r²SCAN+rVV10": 1.7, "rev-vdW-DF2": 1.76, "optB88-vdW": 1.84, "HSE06-D3(BJ)": 1.67, "ωB97M-V": 1.82}, "log10_rate_constant_per_second": {"r²SCAN+rVV10": [-9.3, -5.4, -2.8, -0.9], "rev-vdW-DF2": [-10.0, -6.0, -3.3, -1.3], "optB88-vdW": [-11.0, -6.8, -3.9, -1.9], "HSE06-D3(BJ)": [-9.0, -5.1, -2.6, -0.7], "ωB97M-V": [-10.8, -6.6, -3.8, -1.8], "spread": [2.0, 1.7, 1.3, 1.2]}}, "log10_reverse_rate_constant_per_second": {"r²SCAN+rVV10": [5.1, 6.4, 7.4, 8.1], "rev-vdW-DF2": [4.1, 5.6, 6.7, 7.5], "optB88-vdW": [3.7, 5.3, 6.5, 7.3], "HSE06-D3(BJ)": [4.5, 6.0, 7.0, 7.7], "ωB97M-V": [2.8, 4.6, 5.8, 6.7], "spread": [2.3, 1.8, 1.6, 1.4]}, "desorption_of_its_by_product": {"log10_prefactor_per_second_at_250_C": 16.2, "arrhenius_activation_energy_eV_at_250_C": {"r²SCAN+rVV10": 0.61, "rev-vdW-DF2": 0.52, "optB88-vdW": 0.69, "HSE06-D3(BJ)": 0.64, "ωB97M-V": 0.66}, "log10_rate_constant_per_second": {"r²SCAN+rVV10": [8.9, 10.3, 11.2, 11.9], "rev-vdW-DF2": [9.9, 11.1, 11.9, 12.5], "optB88-vdW": [7.9, 9.5, 10.5, 11.3], "HSE06-D3(BJ)": [8.5, 10.0, 11.0, 11.7], "ωB97M-V": [8.2, 9.8, 10.8, 11.5], "spread": [2.0, 1.6, 1.4, 1.2]}}, "log10_chance_that_a_colliding_molecule_reacts_before_it_leaves": {"r²SCAN+rVV10": [-22.6, -18.8, -16.2, -14.3], "rev-vdW-DF2": [-23.6, -19.6, -16.9, -14.9], "optB88-vdW": [-24.1, -20.0, -17.2, -15.2], "HSE06-D3(BJ)": [-22.2, -18.5, -15.9, -14.1], "ωB97M-V": [-23.8, -19.8, -17.0, -15.0], "spread": [1.9, 1.5, 1.3, 1.1]}, "log10_rate_per_site_per_second": {"r²SCAN+rVV10": [-17.3, -13.5, -11.0, -9.2], "rev-vdW-DF2": [-18.4, -14.4, -11.7, -9.8], "optB88-vdW": [-18.9, -14.8, -12.1, -10.1], "HSE06-D3(BJ)": [-17.0, -13.3, -10.8, -9.0], "ωB97M-V": [-18.5, -14.5, -11.8, -9.9], "spread": [1.9, 1.5, 1.3, 1.1]}}]}, "run_times": ["r²SCAN+rVV10 relaxation, with the learned potential PET-MAD choosing the steps, 6 runs (124 to 134 atoms): 60 to 112 s each on 16 vCPUs (AMD EPYC, Intel Xeon).", "r²SCAN+rVV10 single point, with a search for lower electronic states, 9 runs (124 to 134 atoms): 40 to 107 s each on 16 vCPUs (AMD EPYC).", "r²SCAN+rVV10 relaxation of a molecule in the DFT code, with the learned potential PET-MAD choosing the steps, 2 runs (2 to 10 atoms): 13 to 31 s each on 8 vCPUs (AMD EPYC, Intel Xeon).", "r²SCAN+rVV10 single point of a molecule in the DFT code, with a search for lower electronic states, 2 runs (2 to 10 atoms): 18 to 45 s each on 8 vCPUs (AMD EPYC, Intel Xeon).", "search for the step's paths with the learned potential PET-MAD and D3(BJ) (134 atoms): 2,670 s on 32 vCPUs (AMD EPYC).", "r²SCAN+rVV10 search for saddles and their ends in the DFT code, with the learned potential PET-MAD choosing the steps (134 atoms): 902 s on 16 vCPUs (AMD EPYC).", "anneals by molecular dynamics, and relaxations with a learned potential, and not DFT (124 atoms): 49 s on one shared H100.", "rev-vdW-DF2 single point of a molecule in the DFT code, with a search for lower electronic states, 2 runs (2 to 10 atoms): 10 to 51 s each on 8 vCPUs (AMD EPYC, Intel Xeon).", "optB88-vdW single point of a molecule in the DFT code, with a search for lower electronic states, 2 runs (2 to 10 atoms): 10 to 22 s each on 8 vCPUs (AMD EPYC, Intel Xeon).", "HSE06-D3(BJ) single point of a molecule in the DFT code, with a search for lower electronic states, 2 runs (2 to 10 atoms): 9 to 65 s each on 8 vCPUs (AMD EPYC, Intel Xeon).", "ωB97M-V single point of a molecule in the DFT code, with a search for lower electronic states, 2 runs (2 to 10 atoms): 25 to 155 s each on 8 vCPUs (AMD EPYC, Intel Xeon).", "rev-vdW-DF2 single point, with a search for lower electronic states (132 atoms): 52 s on 16 vCPUs (AMD EPYC).", "optB88-vdW single point, with a search for lower electronic states (132 atoms): 34 s on 16 vCPUs (AMD EPYC).", "HSE06-D3(BJ) single point, with a search for lower electronic states (132 atoms): 12 s on one H200.", "ωB97M-V single point, with a search for lower electronic states (132 atoms): 20 s on one H200.", "rev-vdW-DF2 single points on 4 structures in the DFT code, with a search for lower electronic states (134 atoms): 128 s on 16 vCPUs (AMD EPYC).", "optB88-vdW single points on 4 structures in the DFT code, with a search for lower electronic states (134 atoms): 154 s on 16 vCPUs (AMD EPYC).", "HSE06-D3(BJ) single points on 4 structures in the DFT code, with a search for lower electronic states (134 atoms): 46 s on one H200.", "ωB97M-V single points on 4 structures in the DFT code, with a search for lower electronic states (134 atoms): 92 s on one H200.", "r²SCAN+rVV10 force constants by finite differences in the DFT code, 6 runs (124 to 134 atoms): 77 to 488 s each on 16 vCPUs (AMD EPYC).", "r²SCAN+rVV10 force constants by finite differences in the DFT code, 2 runs (2 to 10 atoms): 25 to 372 s each on 8 vCPUs (AMD EPYC, Intel Xeon)."]}